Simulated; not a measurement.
{"formula": "Ir5PdAl6", "space_group": "Cmmm", "property": "optical response and colour of a metal", "method": {"name": "r²SCAN", "program": "dft", "known_error": "In our tests on 21 metals, its reflectance near 633 nm missed the measured one by 4 percentage points in the median, but by 19 to 28 in copper, TiN and AuAl₂, and in an earlier test by 38 in VN."}, "notes": ["The spectrum is that of independent particles, without local fields or spin–orbit coupling. The free electrons' damping isn't calculated, but taken as 0.1 eV. The transitions between bands are smeared by 0.1 eV, and their lifetimes, which would smooth peaks and dips, are left out.", "A reflectance is a flat surface's at normal incidence, and the colour is that of its mirror reflection in daylight. They and ε are means over polarisations. The film is free-standing and has that mean ε, and the sunlight is AM1.5G. The sphere is far smaller than the wavelength, and a value for a range is a mean over photon energy.", "The lowest plasmon is taken as the first energy at which ε₁ rises through zero with an ε₂ under 2, or under 5 if that zero is sharp. The strongest peak of energy loss can lie far higher. Over 8 eV ε₁ often grazes zero, so the plasmon can be many eV wide, and another zero could have counted. Its energy hasn't been tested against measurement."], "values": {"unscreened_plasma_energy_of_free_electrons_eV": 3.52, "least_unscreened_plasma_energy_over_polarisations_eV": 2.96, "polarisation_of_plasmon_and_onset": "along a", "lowest_plasmon_eV": 21.39, "interband_onset_eV": null, "reflectance_percent": {"450 nm": 38, "550 nm": 43, "633 nm": 49, "650 nm": 50}, "permittivity_at_633_nm": {"ε1": -1.4, "ε2": 13}, "interband_ε2": {"0.5 eV": 91, "0.75 eV": 41, "1 eV": 28, "1.25 eV": 23, "1.5 eV": 18, "2 eV": 12, "3 eV": 11, "5 eV": 7.0}, "plasmonic_quality_−ε1/ε2_at_633_nm": 0.11, "colour_CIELAB": {"L*": 72, "a*": 4, "b*": 6, "C*": 7}, "sunlight_absorbed_by_an_opaque_piece_percent": 44, "daylight_through_a_10_nm_film_percent": 37, "width_of_hyperbolic_range_eV": 0.0, "absorption_of_a_small_sphere_in_water_um2_per_um3": {"400 to 700 nm": 18, "700 to 1350 nm": 6.8}, "mean_interband_ε2_from_800_to_2500_nm": 35}, "structure": {"cell": {"a": 4.272, "b": 12.819, "c": 5.94}, "sites": [["Ir", "2a", 0, 0, 0], ["Ir", "4i", 0, 0.3338, 0], ["Ir", "4j", 0, 0.3335, 0.5], ["Pd", "2d", 0, 0, 0.5], ["Al", "4l", 0, 0.5, 0.2512], ["Al", "8n", 0, 0.1675, 0.2513]], "relaxed_in": "r²SCAN", "starting_structure": "a calculated one from the Alexandria database"}, "ground_state": {"method": "r²SCAN", "program": "dft", "energy_above_hull_meV_per_atom": 32, "magnetic_order": "none"}, "notes_on_the_results": {"notes": ["The free electrons' plasma energy is 3.52 eV (4.0 along a, 3.5 along b and 3.0 along c). The plasmon is given for light polarised along a, where the crystal conducts best. That polarisation's ε₁ first rises through zero at 2.22 eV, but with an ε₂ of 11 that is too damped to count as a plasmon. The lowest zero that is sharp, or has little loss, is the plasmon at 21.39 eV.", "For light polarised along a, the ε₂ of the transitions between bands is already over 1 at 0.3 eV, the lowest energy that is looked at, so no onset is given. A clear window, in which it stays under 1 just above the plasmon, is looked for only where the plasmon lies under 5 eV.", "The absorption of a small sphere of it in water has no strong, clear peak between 0.5 and 5 eV, but rises to 52 μm² per μm³ by 5 eV. The sphere's plasmon needs ε₁ near −3.5 and a small ε₂.", "From 2.07 eV to 2.22 eV, ε₁ is negative for one polarisation and positive for another. But to count as hyperbolic it has to be larger in size than ε₂ in both, and no such range is 0.05 eV wide. Within that stretch it comes nearest at 2.14 eV, where ε is −0.56 + 11i along a, −0.04 + 12i along b and 0.60 + 11i along c."]}, "run_times": {"this_property": ["r²SCAN single point with independent-particle optics (12 atoms, 420 k-points, 210-point k-mesh for the optics, 143 bands, k·p interpolation between the k-points): 2.6 min on 4 vCPUs (AMD EPYC)."]}}